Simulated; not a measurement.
{"formula": "Co3MnSe4", "space_group": "P-43m", "property": "band gap", "method": {"name": "HSE06, without phonons or spin–orbit coupling", "program": "dft", "known_error": "In our tests on 44 magnetic insulators of 3d metals, HSE06 missed the measured gap, mostly an edge of absorption, by 0.7 eV on average, and was usually too wide."}, "notes": ["Whether the gap is direct is judged in the zone of the magnetic cell, which is twice as large as the crystal's primitive cell and folds its bands.", "HSE06 can open a false gap in a magnetic chalcogenide, pnictide or intermetallic compound of V, Cr, Fe, Co or Ni that is really a metal, or make a real gap far too wide: in one of our tests three times the measured one.", "The remaining notes are on the crystal's structure and ground state.", "r²SCAN's large moments can open a gap in a chalcogenide or pnictide of Fe, Co or Ni that is really a metal, as FeSe is, though a real gap may also be over twice as wide.", "r²SCAN can choose the wrong magnetic order, or give one to a crystal that really has none."], "caution": "The crystal's structure or ground state is in some doubt; see the notes after the results.", "values": {"band_gap_eV": 1.67, "gap_type": "indirect", "least_direct_gap_eV": 1.83}, "structure": {"cell": {"a": 5.556}, "sites": [["Co", "3c", 0, 0.5, 0.5], ["Mn", "1b", 0.5, 0.5, 0.5], ["Se", "4e", 0.244, 0.244, 0.244]], "relaxed_in": "r²SCAN", "starting_structure": "a calculated one from the Alexandria database"}, "ground_state": {"method": "r²SCAN", "program": "dft", "energy_above_hull_meV_per_atom": 66, "band_gap_eV": 0.26, "magnetic_order": "antiferromagnetic"}, "notes_on_the_results": {"notes": ["The remaining notes are on the crystal's structure and ground state.", "In its magnetic order, a distortion strains the crystal by up to 1.8% and shifts atoms by up to 0.06 Å, which is averaged out in the structure that is given."]}, "run_times": {"this_property": ["HSE06 single point with band energies (16 atoms, 24 k-points, bands at 5 k-points, spin-polarised): 2.0 min on 16 vCPUs (AMD EPYC)."]}}